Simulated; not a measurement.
{"material": "amorphous Ge₂₅As₇Te₆₈", "family": "selector and phase-change alloys", "design": {"base": "Te", "second": "As", "second_percent": 7, "third": "Ge", "third_percent": 25, "fourth": null, "fourth_percent": 0}, "nominal_atomic_percent": {"As": 7.0, "Ge": 25.0, "Te": 68.0}, "method": "One cell of this glass, which learned potentials quenched from the melt and DFT then relaxed. One cell's values scatter about the glass's. The melts were cooled under a load, which was chosen to bring six trial glasses near their measured densities. So fast a quench leaves more disorder than a real glass has, and the composition may really crystallise or unmix. VASP then calculated the cells in r²SCAN+rVV10 at one k-point, without spin. A cell counts as relaxed if no force is over 0.15 eV/Å. A learned potential proposes how the ions follow a strain or a field, and directions in which it slides are pinned. That can leave one cell's modulus a fifth too high. The moduli are Voigt's averages, an upper bound. Neighbours are counted within 0.4 Å of the sum of their covalent radii but not across four-membered rings, and their means are over the atoms. The mean bond length averages each kind of bond's median. The formation energy is from the elements' crystals and molecules, whose runs had their own cutoff and k-meshes, with no correction. The electrons' responses are plain r²SCAN's. The spectrum is of independent electrons on a finer mesh, with the empty bands raised by HSE06's shift. Tauc's line is fitted where α is 100,000 to 400,000 per cm. The index is at 1550 nm, from that spectrum alone. The index leaves out the defects' absorption, below the Tauc gap or under 0.25 eV in r²SCAN. A nearly gapless cell's index can be a fifth from the others'.", "check_against_measurements": {"summary": "Against measurements on chalcogenide films and glasses, this method's mean error, and its root-mean-square error in a change, were: density 3% low and 4% (32 cases, and 1 with no value); Young's modulus 14% low and 20% (32 cases); index 7% high and 11% (18 cases); dielectric constant κ 4% high and 24% (8 cases, and 2 with no value); Tauc gap 22% low and 29% (27 cases). Over amorphous materials of all sorts, they were 1% high and 2% for 50 bond lengths, and 1% high and 13% for 53 coordination numbers. Between like materials the Tauc gap did no better than predicting no change. There were too few cases to judge dielectric constant κ. No formation energy or thermal conductivity was compared.", "properties": {"density": {"bar": "met", "least_change_taken_as_resolved": "10%"}, "Young's modulus": {"bar": "missed, with an error in a change of 20%, against a bar of 13% and 44% for predicting no change", "least_change_taken_as_resolved": "22%"}, "refractive index": {"bar": "missed, with an error in a change of 11%, against a bar of 3.5% and 22% for predicting no change", "least_change_taken_as_resolved": "13%"}, "mean bond length": {"bar": "missed, with an error in a change of 2.7% among films, against a bar of 2% and 22% for predicting no change", "least_change_taken_as_resolved": "4%"}, "mean coordination number": {"bar": "missed, with an error in a change of 13% (15% among films), against a bar of 10% and 69% for predicting no change", "least_change_taken_as_resolved": "17%"}}, "failed": {"Tauc gap, between like materials": "an error in a change of 29%, against a bar of 9% and 24% for predicting no change"}}, "atoms_in_the_cell": {"As": 8, "Ge": 25, "Te": 69}, "density_g_per_cm3": 5.272, "youngs_modulus_gpa": 18.802, "mean_coordination": 2.608, "mean_bond_length_angstrom": 2.652, "formation_energy_ev_per_atom": 0.062, "static_dielectric_constant": 22.887, "refractive_index": 4.014, "tauc_gap_ev": 0.739, "bulk_modulus_gpa": 13.882, "shear_modulus_gpa": 7.378, "electronic_dielectric_constant": 13.566, "hse06_gap_between_levels_at_gamma_ev": 0.998, "failures": [], "structure_from_the_learned_potential": {"cubic_cell_side_angstrom": 15.064, "positions_angstrom": {"As": [[5.479, 11.728, 10.286], [6.492, 1.93, 5.556], [2.195, 5.26, 3.863], [4.173, 2.006, 9.302], [15.016, 2.101, 1.69], [5.651, 0.99, 3.391], [13.431, 5.108, 3.725], [7.504, 0.789, 8.871]], "Ge": [[5.128, 13.723, 4.206], [9.025, 4.223, 10.215], [3.382, 3.016, 1.12], [9.076, 6.003, 13.426], [11.907, 14.893, 6.416], [3.113, 8.782, 13.243], [7.514, 3.107, 0.873], [10.034, 9.252, 12.132], [0.114, 8.249, 1.668], [12.005, 7.87, 0.268], [0.185, 6.802, 12.442], [3.598, 10.343, 5.518], [2.776, 4.45, 7.18], [11.376, 9.282, 7.824], [13.837, 13.825, 3.817], [7.335, 14.129, 11.983], [9.622, 7.691, 8.534], [7.108, 8.836, 5.649], [9.969, 1.177, 9.006], [0.684, 3.58, 10.056], [2.466, 8.682, 9.239], [2.216, 14.059, 10.859], [7.911, 14.241, 0.628], [13.648, 14.999, 10.191], [8.454, 7.664, 0.049]], "Te": [[8.777, 1.155, 2.084], [14.605, 11.287, 3.997], [8.443, 0.165, 5.886], [9.596, 3.696, 14.472], [5.252, 12.034, 2.156], [5.569, 9.511, 13.711], [11.115, 12.709, 1.238], [14.898, 14.557, 1.576], [11.812, 3.092, 3.02], [11.444, 7.025, 12.689], [2.395, 1.612, 11.235], [2.076, 13.174, 13.37], [0.501, 7.072, 9.659], [13.343, 15.053, 12.818], [2.831, 13.125, 5.318], [5.303, 12.693, 12.764], [5.252, 14.417, 0.545], [14.448, 12.58, 13.214], [7.271, 5.407, 11.677], [5.397, 2.508, 14.507], [10.061, 7.075, 1.95], [8.495, 12.167, 2.09], [11.439, 13.988, 9.02], [2.815, 6.259, 12.872], [11.247, 13.762, 3.932], [13.053, 9.596, 9.801], [6.64, 13.052, 6.195], [10.504, 2.348, 11.249], [2.159, 11.63, 2.842], [1.495, 2.079, 14.656], [8.943, 10.108, 14.302], [13.877, 2.084, 8.855], [11.532, 6.193, 5.204], [10.041, 11.35, 6.963], [13.207, 9.986, 1.691], [5.716, 8.339, 3.605], [0.22, 5.186, 7.217], [11.001, 5.671, 9.351], [4.089, 13.615, 9.07], [4.853, 7.648, 8.814], [10.923, 2.322, 6.8], [6.688, 1.475, 11.339], [14.508, 3.276, 5.273], [2.335, 9.314, 0.713], [11.619, 11.19, 11.556], [9.334, 9.892, 4.771], [9.379, 14.093, 13.54], [6.564, 4.784, 2.643], [0.264, 13.188, 9.424], [14.235, 4.347, 12.124], [3.739, 4.731, 9.604], [7.94, 12.753, 9.874], [7.926, 6.659, 6.854], [1.519, 10.086, 7.267], [3.193, 1.919, 3.522], [2.753, 1.833, 7.038], [7.449, 3.418, 8.287], [0.905, 7.605, 4.084], [2.935, 5.595, 1.381], [14.519, 14.877, 6.088], [13.112, 8.282, 6.166], [14.151, 6.226, 0.438], [5.67, 10.15, 7.504], [5.944, 7.098, 0.112], [12.786, 2.841, 0.467], [4.156, 5.941, 5.501], [2.297, 10.33, 11.279], [8.216, 8.904, 10.332], [8.209, 3.671, 4.537]]}}, "structure_relaxed_by_dft": {"cubic_cell_side_angstrom": 15.232, "positions_angstrom": {"As": [[5.206, 11.805, 10.698], [6.268, 2.039, 5.716], [2.363, 5.871, 4.257], [4.087, 1.442, 9.469], [0.075, 1.648, 1.815], [5.64, 1.033, 3.516], [13.48, 5.058, 3.737], [7.327, 1.013, 9.128]], "Ge": [[4.831, 14.035, 4.344], [9.029, 4.379, 10.395], [3.463, 3.244, 1.315], [9.309, 6.145, 13.655], [11.799, 15.178, 6.437], [3.462, 8.467, 13.298], [7.691, 3.308, 0.995], [10.858, 9.203, 11.955], [0.518, 8.689, 1.047], [12.65, 7.606, 0.027], [0.242, 6.506, 12.946], [3.836, 10.773, 5.861], [2.841, 4.037, 7.457], [11.432, 9.22, 7.376], [13.906, 14.103, 4.088], [6.918, 14.468, 12.251], [9.772, 7.765, 8.416], [7.009, 8.977, 5.894], [9.839, 1.204, 9.195], [0.692, 3.452, 10.287], [2.764, 8.543, 9.276], [1.768, 13.954, 10.993], [7.89, 14.641, 0.617], [13.496, 0.173, 10.147], [9.07, 8.074, 15.195]], "Te": [[8.843, 1.278, 2.207], [14.439, 11.579, 4.649], [8.037, 0.029, 6.224], [9.79, 3.84, 14.75], [5.145, 12.402, 2.269], [6.046, 8.898, 13.183], [11.198, 13.216, 1.141], [14.817, 14.283, 1.648], [11.979, 3.009, 3.17], [11.792, 6.768, 12.746], [2.284, 1.279, 11.406], [1.441, 13.132, 13.468], [1.169, 6.564, 9.854], [13.452, 0.556, 12.747], [2.33, 13.994, 5.138], [4.958, 12.956, 13.138], [5.213, 14.723, 0.615], [13.903, 13.146, 13.372], [7.481, 5.876, 11.858], [5.493, 2.754, 14.859], [10.744, 7.427, 1.841], [8.585, 12.433, 1.778], [11.32, 14.213, 9.14], [2.895, 5.961, 13.235], [11.259, 13.943, 3.958], [13.495, 9.175, 8.923], [6.077, 13.251, 6.483], [10.464, 2.445, 11.384], [1.896, 11.458, 3.81], [1.625, 2.191, 14.993], [9.81, 10.334, 14.061], [13.871, 2.353, 8.855], [12.201, 5.58, 5.95], [10.122, 11.419, 6.95], [13.657, 10.017, 0.168], [5.001, 8.776, 4.274], [0.563, 5.394, 7.351], [11.053, 5.754, 9.456], [3.549, 13.255, 9.223], [5.19, 7.641, 9.064], [10.642, 2.316, 6.939], [6.451, 1.732, 11.635], [0.53, 3.836, 4.543], [2.877, 9.613, 0.327], [12.872, 10.651, 11.161], [8.864, 10.402, 4.744], [9.144, 14.48, 13.579], [6.991, 5.036, 2.813], [14.995, 13.396, 9.452], [14.478, 4.051, 12.47], [3.876, 4.149, 9.87], [7.516, 13.063, 10.162], [8.072, 6.716, 6.739], [1.779, 9.695, 7.206], [3.129, 1.775, 3.438], [2.605, 1.449, 7.241], [7.408, 3.587, 8.48], [0.86, 8.493, 3.585], [3.115, 5.832, 1.717], [14.317, 0.613, 6.036], [12.763, 8.274, 5.363], [14.925, 6.227, 0.521], [6.097, 10.103, 8.112], [6.571, 8.32, 0.653], [13.186, 2.792, 0.698], [4.486, 4.931, 5.656], [2.41, 10.017, 11.443], [8.859, 9.33, 10.298], [8.257, 3.585, 4.773]]}}, "run_times": ["melt and quench on a learned NEP in LAMMPS, and an anneal on PET-MAD-S 1.6, 6 runs (98 to 102 atoms): 594 to 628 s each on 4 vCPUs (Intel Xeon).", "r²SCAN+rVV10 relaxation in VASP, 6 runs (98 to 102 atoms): 502 to 1,237 s each on 16 vCPUs (AMD EPYC).", "r²SCAN response to a field in VASP, 4 runs (98 to 102 atoms): 1,843 to 3,996 s each on 16 vCPUs (AMD EPYC).", "r²SCAN+rVV10 force constants in VASP, 4 runs (98 to 102 atoms): 460 to 836 s each on 16 vCPUs (AMD EPYC, Intel Xeon).", "r²SCAN+rVV10 elastic constants in VASP, 6 runs (98 to 102 atoms): 664 to 1,379 s each on 16 vCPUs (AMD EPYC, Intel Xeon).", "HSE06 levels in VASP, 4 runs (98 to 102 atoms): 132 to 200 s each on 16 vCPUs (AMD EPYC).", "r²SCAN optical spectrum in VASP, 4 runs (98 to 102 atoms): 407 to 744 s each on 16 vCPUs (AMD EPYC, Intel Xeon)."]}